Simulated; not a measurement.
{"step": "MoONCl2* → MoOCl2* + N*", "face": "β-Mo₂N(001)", "about": "Part of a network of reactions for the thermal atomic layer deposition of Mo2N on itself. The slab was cut from the crystal at rev-vdW-DF2's lattice (a = 4.244, c = 7.987 Å), and is 10.3 Å thick, with its lowest 67% of atoms held and Mo and N outermost. In rev-vdW-DF2 it had the lowest surface energy of 12 endings with the film's own formula, of 8 low-index faces that aren't polar, each in its smallest cell. In rev-vdW-DF2's tests of this slab with Cl, CO and an adatom, a finer k-mesh than the energies' moved an energy of adsorption by up to 0.03 eV (1.3%), a wider cell (where the site was the same) by 0.01 eV (0.4%), and more held layers by 0.01 eV (0.6%), where the percentages are of those energies' mean size. In rev-vdW-DF2 3.5% of the bulk crystal's phonon modes are imaginary, down to 125i cm⁻¹, so it may distort, though this slab didn't. By that functional's static energies this ending would take up more N wherever the film is stable, so a lone fragment here binds to a face that would probably be partly covered. Vibrations are taken on a rigid slab, so by the reduced mass the stretch of a bond to one of its N, other than H's, can be a quarter or more too low. The film is taken to be this form of the crystal, though it may grow in another, or be amorphous.", "method": "Plane-wave PAW DFT in our DFT code. rev-vdW-DF2 made the structures and vibrations, from starts that learned potentials proposed, and r²SCAN+rVV10, optB88-vdW and RPBE are single points on those structures. optB88-vdW is close kin to rev-vdW-DF2, so their agreement shows little, and RPBE has no dispersion, so it binds large fragments too weakly. A star marks what is adsorbed. Each fragment is alone in its cell on a clean face, where a film that grows is crowded and rough. Energies are electronic, with no zero-point energy unless they say so. The slab is Mo72N36, with its lowest 72 atoms held, in a cell of 1.08 nm² by 27.5 Å, with a dipole correction. Its k-mesh is 2×2 shifted for structures and 3×3 shifted for energies, which are extrapolated from a Gaussian smearing of 0.2 eV. Each energy had a search for lower electronic states. rev-vdW-DF2's also tested for a magnet, and the other methods have spin only where it found one. Wavenumbers are with the slab held still, so by the reduced mass the stretch of a bond to one of its atoms is too low, by up to about half where that atom is much the lighter. Reactants and products are each at their lowest found, and apart, from runs that aren't among those timed here. Atoms count as bonded within 1.22 times the sum of their covalent radii plus 0.1 Å, and hollows of different stacking aren't told apart.", "search": "The learned potential PET-MAD began 18 scans and 40 guesses with the bonds half made, and refined the lowest, which it also tried at 24 other places. Another learned potential climbed from 32 copies of the lowest tops. DFT tried 4 of the lowest paths, and a lower one may exist. Moves between sites and conformers are taken to be faster than the step. One calculator jumped between all these structures, which is the likely cause of any warning on its trajectory's energy.", "known_errors": ["Against 15 barriers of small molecules on Ru, Rh, Ir and NiAl, derived from measurements (three are those of functionals that match molecular beams, one of them RPBE), the mean absolute error was 0.41 eV (46% of the mean size) in rev-vdW-DF2, 0.50 (55%) in r²SCAN+rVV10, 0.35 (39%) in optB88-vdW and 0.16 (18%) in RPBE. On average rev-vdW-DF2 put the 7 from the gas 0.56 eV (77%) too low, the 5 splittings on the surface 0.29 eV (31%) too low and the 3 recombinations 0.28 eV (22%) too high. In rev-vdW-DF2, 29 differences between them of over 0.2 eV (0.87 on average) were 58% off, and 86% had the right sign. So rev-vdW-DF2 missed our pass mark (0.2 eV and 25%, with differences under 50% off and 85% right in sign). RPBE met it. Trends between faces are barely tested. No measured case had a halogen, a precursor or a large ligand, or was on Mo or a silicide.", "In all 26 whole reactions that were checked against tabulated enthalpies (of metal halides, carbonyls and RuO₄), all four methods put the way from the gaseous precursor to the film too far uphill, by a mean 1.6 to 1.9 eV a molecule (47% to 57% of the mean size). Their spread doesn't show this error, and how it's shared among the steps is unknown.", "A random 162 steps were searched again on PET-MAD alone, about three times as hard and from another seed. In rev-vdW-DF2 its top was over 0.1 eV lower (about 14% of a typical barrier) in 24, and that much higher in 11. Only 10 of the lower ones were converged saddles that lead to the products, and those were at most 0.5 eV lower.", "As a test of the program alone, VASP made r²SCAN+rVV10 single points on the same structures for 1099 steps of smaller fragments without spin. Its barriers differed from our DFT code's by a mean 0.004 eV (0.6% of their mean size), and by at most 0.03."], "outcome": "The top is a saddle that was converged on DFT's forces, with a negative curvature along its mode. DFT relaxations from its two sides gave the structures before and after it. Those could stop at 0.05 eV/Å, so either may be a shelf and no true minimum.", "top_above_the_reactants_eV": {"rev-vdW-DF2": 1.73, "r²SCAN+rVV10": 1.85, "optB88-vdW": 1.68, "RPBE": 1.77, "range": "0.17 eV, 10% of their mean size (0.17 eV without RPBE)"}, "reaction_energy_eV": {"rev-vdW-DF2": 0.23, "r²SCAN+rVV10": 0.41, "optB88-vdW": 0.25, "RPBE": 0.38, "range": "0.18 eV, 57% of their mean size (0.18 eV without RPBE)", "signs": "agree"}, "rates": {"about": "By transition-state theory, at kT/h over the highest in free energy of the top and the two sides, with no tunnelling, diffusion or count of equivalent paths. Where two fragments meet, a constant is per site, and is to be multiplied by both coverages. The adsorbate's atoms vibrate harmonically on a rigid slab, with imaginary modes and those under 50 cm⁻¹ raised to that, which understates the entropy of what is loosely bound.", "°C": [200, 300, 400], "forward": {"rev-vdW-DF2_zero_point_change_to_the_top_eV": -0.04, "rev-vdW-DF2_prefactor_over_the_top_at_300_°C_per_s": "2.0e+13", "log10_rate_constant_per_s": {"rev-vdW-DF2": [-4.7, -1.5, 0.7], "r²SCAN+rVV10": [-6.0, -2.6, -0.2], "optB88-vdW": [-4.3, -1.2, 1.0], "RPBE": [-5.1, -1.9, 0.4], "range": [1.7, 1.4, 1.2], "range_without_RPBE": [1.7, 1.4, 1.2]}}, "backward": {"rev-vdW-DF2_zero_point_change_to_the_top_eV": 0.0, "rev-vdW-DF2_prefactor_over_the_top_at_300_°C_per_s": "5.7e+12", "log10_rate_constant_per_s": {"rev-vdW-DF2": [-3.2, -0.4, 1.6], "r²SCAN+rVV10": [-2.5, 0.1, 2.0], "optB88-vdW": [-2.5, 0.2, 2.1], "RPBE": [-1.9, 0.6, 2.4], "range": [1.3, 1.0, 0.8], "range_without_RPBE": [0.7, 0.6, 0.5]}}}, "in_rev-vdW-DF2": {"apart": {"MoONCl2*": "Mo to 4 Mo; Cl to 1 Mo (×2); N to 1 Mo; O to 1 Mo", "MoOCl2*": "Mo to 4 Mo; Cl to 1 Mo (×2); O to 1 Mo", "N*": "N to 4 Mo"}, "along_the_path": {"before": {"eV_against_the_top_on_the_structures_mesh": -1.69, "parting_Mo1–N4_Å": 1.78, "bonded": "Mo to 4 Mo; Cl to 1 Mo (×2); N to 1 Mo; O to 1 Mo"}, "top": {"eV_against_the_top_on_the_structures_mesh": 0.0, "parting_Mo1–N4_Å": 2.76, "bonded": "Mo to 4 Mo; Cl to 1 Mo (×2); N to 2 Mo; O to 1 Mo"}, "after": {"eV_against_the_top_on_the_structures_mesh": -1.45, "parting_Mo1–N4_Å": 4.09, "bonded": "Mo to 4 Mo; Cl to 1 Mo (×2); N to 5 Mo; O to 1 Mo"}}, "at_the_top": {"bonds_to_the_slab_Å": {"Mo1–Mo(s)": [2.59, 2.72, 2.95, 3.1], "Cl2–Mo(s)": [2.5], "Cl3–Mo(s)": [2.47], "N4–Mo(s)": [1.78, 2.49], "O5–Mo(s)": [2.01]}, "own_bonds_Å": {"Mo1–Cl2": 2.48, "Mo1–Cl3": 2.45, "Mo1–O5": 1.83}, "bader_charge_e": -1.87, "bader_charges_e": {"Mo1": 1.17, "Cl2": -0.59, "Cl3": -0.54, "N4": -0.98, "O5": -0.94}, "work_function_eV": {"clean": 4.15, "with_it": 4.67}, "d_band_centre_of_the_bonded_atoms_when_clean_eV": -0.31, "largest_move_of_a_slab_atom_Å": 0.33, "wavenumbers_cm-1": "264i 63 94 109 155 176 189 207 214 239 258 286 412 691 757", "structure_Å": "Mo1 0.00 0.00 1.71; Cl2 -1.70 1.72 2.27; Cl3 -1.81 -1.56 2.26; N4 2.08 1.76 1.26; O5 1.20 -1.38 1.81; Mo(s) 1.13 1.35 -0.19; Mo(s) -1.84 -1.60 -0.21; Mo(s) -1.83 1.32 -0.20; Mo(s) 1.08 -1.64 -0.18; Mo(s) 4.05 1.43 -0.22"}}, "run_times": ["a search for a fragment's poses with the learned potential PET-MAD (113 atoms): 1,228 s on 16 vCPUs (AMD EPYC).", "a search for a step's saddles with the learned potential PET-MAD (113 atoms): 1,076 s on 16 vCPUs (AMD EPYC).", "rev-vdW-DF2 search for a saddle and its ends in our DFT code, with the learned potential PET-MAD choosing the steps, 2 runs (113 atoms): 2,427 to 3,317 s each on 16 vCPUs (AMD EPYC, Intel Xeon).", "rev-vdW-DF2 relaxation of a slab in our DFT code (108 atoms): 56 s on 16 vCPUs (AMD EPYC).", "rev-vdW-DF2 single point on a slab in our DFT code, with a search for lower electronic states, 3 runs (108 to 113 atoms): 31 to 1,487 s each on 16 vCPUs (AMD EPYC, Intel Xeon).", "r²SCAN+rVV10 single point on a slab in our DFT code, with a search for lower electronic states, 2 runs (108 to 113 atoms): 227 to 236 s each on 16 vCPUs (AMD EPYC).", "optB88-vdW single point on a slab in our DFT code, with a search for lower electronic states, 2 runs (108 to 113 atoms): 95 to 152 s each on 16 vCPUs (Intel Xeon).", "RPBE single point on a slab in our DFT code, with a search for lower electronic states, 2 runs (108 to 113 atoms): 68 to 122 s each on 16 vCPUs (AMD EPYC, Intel Xeon).", "searches for saddles and their ends with a learned potential, and not DFT (113 atoms): 7 s on one shared H100.", "rev-vdW-DF2 force constants of an adsorbate by finite differences in our DFT code (113 atoms): 802 s on 16 vCPUs (AMD EPYC)."]}